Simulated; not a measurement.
{"formula": "Zn4V2O9", "space_group": "P2_1", "property": "large polarons", "method": {"name": "r²SCAN, by Fröhlich's model and Feynman's solution of it, from the band masses, the Born charges and the vibrations at Γ", "program": "dft", "known_error": "In our tests on six simple semiconductors and halides, the electrons' coupling lay within 20% of the value that follows from measurements in five (listed by Devreese, arXiv:cond-mat/0004497) and was half of it in CuCl (whose measured phonon we took from memory), and holes, edges of d or f bands and compounds of Pb, Bi or Po weren't tested."}, "notes": ["Masses are in electron masses, at the polar phonons' energy from each band edge, and α is the Fröhlich coupling. The model leaves out short-range forces, which can trap a carrier whatever its α.", "Here k is in the reciprocal vectors of the cell that is given.", "The remaining notes are on the crystal's structure and ground state.", "In our tests on thirteen oxides of pentavalent V, the gap in r²SCAN was from 13% narrower than the measured one to 30% wider, and more often wider."], "structure": {"cell": {"a": 9.668, "b": 8.135, "c": 10.326, "beta": 117.27}, "sites": [["Zn", "2a", 0.0635, 0, 0.2366], ["Zn", "2a", 0.0664, 0.3882, 0.2273], ["Zn", "2a", 0.1936, 0.7517, 0.0823], ["Zn", "2a", 0.2518, 0.0068, 0.7402], ["Zn", "2a", 0.2607, 0.3816, 0.7376], ["Zn", "2a", 0.285, 0.7031, 0.3885], ["Zn", "2a", 0.3976, 0.4536, 0.2069], ["Zn", "2a", 0.4403, 0.0301, 0.2824], ["V", "2a", 0.0425, 0.7037, 0.5565], ["V", "2a", 0.144, 0.1748, 0.0035], ["V", "2a", 0.3598, 0.1894, 0.5202], ["V", "2a", 0.4678, 0.6776, 0.9696], ["O", "2a", 0.0115, 0.1824, 0.0794], ["O", "2a", 0.0581, 0.878, 0.6616], ["O", "2a", 0.0796, 0.5307, 0.6683], ["O", "2a", 0.0716, 0.3144, 0.8707], ["O", "2a", 0.131, 0.1964, 0.6013], ["O", "2a", 0.1377, 0.9768, 0.9455], ["O", "2a", 0.1848, 0.718, 0.5096], ["O", "2a", 0.1863, 0.1892, 0.3658], ["O", "2a", 0.2214, 0.5411, 0.2342], ["O", "2a", 0.2591, 0.8911, 0.2555], ["O", "2a", 0.3205, 0.2277, 0.1486], ["O", "2a", 0.3456, 0.195, 0.8852], ["O", "2a", 0.3461, 0.6294, 0.0454], ["O", "2a", 0.3825, 0.3713, 0.6076], ["O", "2a", 0.3972, 0.0253, 0.6404], ["O", "2a", 0.4154, 0.8555, 0.878], ["O", "2a", 0.4482, 0.5263, 0.8454], ["O", "2a", 0.4987, 0.1765, 0.4597]], "relaxed_in": "r²SCAN", "starting_structure": "a measured one from the Crystallography Open Database"}, "values": {"electron_frohlich_coupling": 5.87, "electron_polaron_binding_meV": null, "electron_polaron_mass_m_e": null, "hole_frohlich_coupling": 6.06, "hole_polaron_binding_meV": null, "hole_polaron_mass_m_e": null, "mean_longitudinal_polar_phonon_meV": 52}, "ground_state": {"method": "r²SCAN", "program": "dft", "energy_above_hull_meV_per_atom": 8, "magnetic_order": "none"}, "notes_on_the_results": {"notes": ["ε∞ is 4.27 and ε₀ is 12.8, and 1/ε∞ − 1/ε₀, as a mean over directions, is 0.156. The longitudinal polar modes that screen most lie between 20 and 115 meV. One mean stands for them only roughly.", "Electrons, at a point near k = (0.2, 0, −0.3): the conductivity mass is 4.1, and α uses ⟨√m⟩² = 4.7. Summed over the polar modes, α is 5.87, and with a mean phonon of 52 meV the length √(ħ/2mω) is 4.0 Å. The polaron is bound by 339 meV, and its mass is 41. With the band's anisotropy, the coupling adds to the polaron's mass, to first order, as α = 7.41 would in a round band. By direction and band, the masses run from about 2.3 to 26 or more, so one mass stands for them only roughly. The polaron's binding and mass count as no value, since so strongly coupled a carrier may well trap itself and hop, which a large polaron's model doesn't describe.", "Holes, at the zone-boundary point k = (0.5, 0, 0): the conductivity mass is 3.1, and α uses ⟨√m⟩² = 5.4. Summed over the polar modes, α is 6.06, and with a mean phonon of 53 meV the length √(ħ/2mω) is 3.7 Å. The polaron is bound by 361 meV, and its mass is 92. With the band's anisotropy, the coupling adds to the polaron's mass, to first order, as α = 10.57 would in a round band. By direction and band, the masses run from about 1.0 to 98 or more, so one mass stands for them only roughly. The polaron's binding and mass count as no value, since so strongly coupled a carrier may well trap itself and hop, which a large polaron's model doesn't describe. Many carriers would lie further from the edge than the band was followed, so the conductivity mass and the polaron's mass are rough.", "Each band within 0.12 eV of an edge is calculated out to 0.4 Å⁻¹ from it, and interpolated smoothly between the calculated directions. The conductivity mass is from the carriers' mean squared speed in those bands, by Boltzmann's weights. Their kT is set to two fifths of the phonons' energy, so that a parabolic band's current would be carried at that energy.", "For the coupling and the range of masses, a band is taken as a parabola in each direction, which understates α and the polaron's mass where it flattens further out. Where it doesn't reach the phonons' energy, the parabola is fitted where it comes nearest to that, and is rough. In the coupling, a split-off band counts by its Boltzmann factor at 300 K, or is left out if it's over 0.04 eV away and flat in some direction. A polaron's mass is the conductivity mass times the factor that Feynman's whole solution gives for the ellipsoid that best fits its band."]}, "run_times": {"this_property": ["r²SCAN DFPT Γ-point phonons, permittivity and Born charges with their ground state (60 atoms, 24 k-points, further k-points of its own for the field's response): 14 min on 16 vCPUs (AMD EPYC).", "r²SCAN single point with band energies, 2 runs (60 atoms, 16 k-points): 2.4 min (bands at 105 k-points) and 4.1 min (bands at 196 k-points) on 16 vCPUs (AMD EPYC).", "Together these used 5.3 vCPU-hours."]}}